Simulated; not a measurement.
{"step": "Ni(iPr-amd)2* → Ni(CH3CH(CH3)NC(CH2)NCH(CH3)CH3)(iPr-amd)* + H*", "covered_by": "iPr-amd*, 1 in the cell, or 0.6 a nm²", "abbreviations": {"iPr-amd": "N,N'-diisopropylacetamidinate, C8H17N2"}, "face": "NiSi(111)", "about": "Part of a network of reactions for the thermal atomic layer deposition of NiSi on itself. The slab was cut from the crystal at rev-vdW-DF2's lattice (a = 5.156, b = 3.364, c = 5.600 Å), and is 8.2 Å thick, with its lowest 57% of atoms held and Ni and Si outermost. In rev-vdW-DF2 it had the lowest surface energy, by only 1 to 3%, of 39 endings of 9 low-index faces that aren't polar, each in its smallest cell, at chemical potentials midway between those of the film's equilibria with its two neighbouring solids. In rev-vdW-DF2's tests of this slab with Cl, CO and an adatom, a finer k-mesh than the energies' moved an energy of adsorption by up to 0.01 eV (0.8%), a wider cell (where the site was the same) by 0.009 eV (0.7%), and more held layers by 0.03 eV (2.3%), where the percentages are of those energies' mean size.", "method": "Plane-wave PAW DFT in our DFT code. rev-vdW-DF2 made the structures and vibrations, from starts that learned potentials proposed, and r²SCAN+rVV10, optB88-vdW and RPBE are single points on those structures. optB88-vdW is close kin to rev-vdW-DF2, so their agreement shows little. RPBE has no dispersion, so it binds large fragments too weakly, to the slab and to each other. A star marks what is adsorbed. Energies are electronic, with no zero-point energy unless they say so. PET-MAD ran with D3 dispersion. The slab is Ni56Si64, with its lowest 68 atoms held, in a cell of 1.54 nm² by 27.5 Å, with a dipole correction. Its k-mesh is 2×2 shifted for structures and 3×3 shifted for energies, which are extrapolated from a Gaussian smearing of 0.2 eV. Each energy had a search for lower electronic states. rev-vdW-DF2's also tested for a magnet, and the other methods have spin only where it found one. In a bond or a structure the slab's atoms are marked (s) and the layer's (l), and z is from the slab's highest atom under the layer alone. Atoms count as bonded within 1.22 times the sum of their covalent radii plus 0.1 Å, and hollows of different stacking aren't told apart. Wavenumbers are with the slab held still, so by the reduced mass the stretch of a bond to one of its atoms is too low, by up to about half where that atom is much the lighter. The layer is held still too, so the stretch of a heavy atom's bond to one of its light atoms can be several times too low. The layer's copies are spectators, and whatever the equation names is added to them. Every structure has that same count, which stay whole on the slab but are arranged anew, and its energy is taken against the layer alone, as its own search arranged it, which needn't be the lowest way. What is added can squeeze the spectators into the rest of a small cell, which can cost more than on a wide face at this coverage. Only a metal atom that is added, bare or in a complex, may bond to spectators, and not if one of its ligands is their like. Any other bond to one counts as another species, and so as another step. Whether such a layer would form, or last at a process's temperature, isn't tested here. Each reactant and product is at its lowest found, in a cell of its own with the whole layer. But Ni(iPr-amd)2* was sought by landing the free molecule, so a lower form may lie behind a barrier. A path may pass through such a form, and the values still count from the given one.", "the_layer_alone_in_rev-vdW-DF2": {"copies_by_their_bonds": {"C to 1 Si; N to 1 Si (×2)": 1}}, "search": "The learned potential PET-MAD began 18 scans and 40 guesses with the bonds half made, tried tops in 112 further arrangements of the spectators, and refined the lowest. A further search put DFT's top on the clean face among the spectators. DFT tried only the lowest few paths, and a lower one may exist. Moves between sites, of the spectators too, are taken to be faster than the step.", "known_errors": ["Against 15 barriers of small molecules on Ru, Rh, Ir and NiAl, derived from measurements (three are those of functionals that match molecular beams, one of them RPBE), the mean absolute error was 0.41 eV (46% of the mean size) in rev-vdW-DF2, 0.50 (55%) in r²SCAN+rVV10, 0.35 (39%) in optB88-vdW and 0.16 (18%) in RPBE. On average rev-vdW-DF2 put the 7 from the gas 0.56 eV (77%) too low, the 5 splittings on the surface 0.29 eV (31%) too low and the 3 recombinations 0.28 eV (22%) too high. In rev-vdW-DF2, 29 differences between them of over 0.2 eV (0.87 on average) were 58% off, and 86% had the right sign. So rev-vdW-DF2 missed our pass mark (0.2 eV and 25%, with differences under 50% off and 85% right in sign). RPBE met it. Trends between faces are barely tested. No measured case had a halogen, a precursor or a large ligand, or was on Mo or a silicide.", "In all 26 whole reactions that were checked against tabulated enthalpies (of metal halides, carbonyls and RuO₄), all four methods put the way from the gaseous precursor to the film too far uphill, by a mean 1.6 to 1.9 eV a molecule (47% to 57% of the mean size). Their spread doesn't show this error, and how it's shared among the steps is unknown.", "That check is of clean faces. Among spectators only two values were checked, water's binding among O on Ru and CO's barrier to burning among O on Rh (with 0.44 of a layer, against the measured 0.5), and the mean absolute error was 0.18 eV (20% of the mean size) in rev-vdW-DF2, 0.33 (37%) in r²SCAN+rVV10, 0.18 (21%) in optB88-vdW and 0.27 (30%) in RPBE. These are too few for a pass.", "A lower arrangement may exist. A fragment that is no step's reactant has seldom had such a start.", "Of 161 random states and tops on covered faces, a search twice as long from another seed found one lower by over 0.1 eV for 29 (18%), by 1.12 eV at most, and only a higher one for 25. It found one for 1 of the 2 that had none.", "In 14 random cases with no spin in the narrower cells, VASP's r²SCAN+rVV10 gave the saddles' heights over their two ends within 0.008 eV of this program's on average (1.0% of their mean size), and 0.04 eV at worst."], "outcome": "The top is a saddle that was converged on DFT's forces, with a negative curvature along its mode. DFT relaxations from its two sides gave the structures before and after it. Those could stop at 0.05 eV/Å, so either may be a shelf and no true minimum.", "top_above_the_reactants_eV": {"covered": {"rev-vdW-DF2": 1.61, "r²SCAN+rVV10": 1.24, "optB88-vdW": 1.5, "RPBE": 1.38, "range": "0.37 eV, 26% of their mean size (0.37 eV without RPBE)"}, "clean": {"rev-vdW-DF2": 1.15, "r²SCAN+rVV10": 1.2, "optB88-vdW": 1.21, "RPBE": 1.39}}, "top_above_the_free_molecule_eV": {"covered": {"rev-vdW-DF2": -0.9, "r²SCAN+rVV10": -1.41, "optB88-vdW": -1.35, "RPBE": 3.09, "range": "4.50 eV, 267% of their mean size (0.51 eV without RPBE)", "signs": "differ, but only by RPBE's"}, "clean": {"rev-vdW-DF2": -2.42, "r²SCAN+rVV10": -2.68, "optB88-vdW": -2.59, "RPBE": 1.29}}, "rise_of_the_top_from_the_clean_face_eV": {"rev-vdW-DF2": 1.52, "r²SCAN+rVV10": 1.28, "optB88-vdW": 1.24, "RPBE": 1.8, "range": "0.56 eV, 38% of their mean size (0.28 eV without RPBE)", "signs": "agree"}, "entrance": "PET-MAD pressed the molecule through the layer onto the slab and lifted it off in several ways, and DFT relaxed only the highest point of the lowest one or two, with the height of its centre held and springs that keep its bonds from stretching far, which can raise it. A point whose layer then moved by over 0.8 Å is passed over, so the easiest way in may be lower. It lay 5.9 Å from the slab, and at -0.27 eV against the free molecule in rev-vdW-DF2. So no clear barrier over the gas was seen, but the potential may hide one further in. The layer moved by up to 0.5 Å in that relaxation, so a point further in may lie higher.", "rates": {"about": "By transition-state theory, at kT/h over the highest in free energy of the top and the two sides, with no tunnelling, diffusion or count of equivalent paths. Where two fragments meet, a constant is per site, and is to be multiplied by both coverages. The adsorbate's atoms vibrate harmonically on a rigid slab, with imaginary modes and those under 50 cm⁻¹ raised to that, which understates the entropy of what is loosely bound. They leave out the layer's own vibrations and the entropy of its arrangements. The products apart have no energy here, so no rise to them is counted.", "°C": [200, 300, 400], "forward": {"rev-vdW-DF2_zero_point_change_to_the_top_eV": -0.17, "rev-vdW-DF2_prefactor_over_the_top_at_300_°C_per_s": "1.0e+13", "log10_rate_constant_per_s": {"rev-vdW-DF2": [-2.4, 0.3, 2.3], "r²SCAN+rVV10": [1.4, 3.5, 5.0], "optB88-vdW": [-1.2, 1.3, 3.1], "RPBE": [0.0, 2.3, 4.0], "range": [3.8, 3.2, 2.7], "range_without_RPBE": [3.8, 3.2, 2.7]}}, "from_the_gas": {"about": "Of an ideal gas that is trapped at every collision, and then either leaves or takes this step, on 15 sites a nm². It assumes a free way to where the path begins, which may be a ready hole in the layer, so the real chance may be orders of magnitude lower.", "collisions_per_site_and_s_at_10_Pa": [4400.0, 4000.0, 3700.0], "log10_chance_per_collision_if_the_way_in_is_free": {"rev-vdW-DF2": [-0.3, -1.8, -3.0], "r²SCAN+rVV10": [0.0, 0.0, -0.1], "optB88-vdW": [0.0, 0.0, -0.2], "RPBE": [-42.4, -36.8, -32.8], "range": [42.4, 36.8, 32.7], "range_without_RPBE": [0.3, 1.8, 2.9]}}}, "in_rev-vdW-DF2": {"apart": {"Ni(iPr-amd)2*": "Ni to 1 Ni and 2 Si; C to 1 Si; N to 1 Si (×2)"}, "along_the_path": {"before": {"eV_against_the_top_on_the_structures_mesh": -0.83, "parting_C2–H4_Å": 1.09, "bonded": "Ni to 1 Ni; N to 1 Si (×2)"}, "top": {"eV_against_the_top_on_the_structures_mesh": 0.0, "parting_C2–H4_Å": 1.66, "bonded": "Ni to 1 Ni; H to 1 Si; N to 1 Si (×2)"}, "after": {"eV_against_the_top_on_the_structures_mesh": -0.09, "parting_C2–H4_Å": 2.31, "bonded": "Ni to 1 Ni; H to 1 Si; N to 1 Si (×2)"}}, "at_the_top": {"bonds_to_the_slab_Å": {"Ni1–Ni(s)": [2.54], "H4–Si(s)": [1.58], "N7–Si(s)": [1.92], "N34–Si(s)": [1.84]}, "own_bonds_Å": {"C2–C6": 1.39, "Ni1–N7": 2.19, "C6–N7": 1.45, "N7–C8": 1.5, "C8–C10": 1.52, "C8–C14": 1.53, "Ni1–N18": 1.93, "C6–N18": 1.34, "N18–C19": 1.47, "C19–C21": 1.52, "C19–C25": 1.54, "C29–C33": 1.5, "C33–N34": 1.42, "N34–C35": 1.5, "C35–C37": 1.52, "C35–C41": 1.53, "Ni1–N45": 1.93, "C33–N45": 1.3, "N45–C46": 1.48, "C46–C48": 1.53, "C46–C52": 1.52}, "bader_charge_e": -1.52, "bader_charges_e": {"Ni1": 0.7, "C2": -0.1, "C6": 0.78, "N7": -1.29, "C8": 0.32, "C10": 0.0, "C14": 0.02, "N18": -1.1, "C19": 0.35, "C21": 0.01, "C25": 0.02, "C29": 0.0, "C33": 0.94, "N34": -1.36, "C35": 0.32, "C37": 0.01, "C41": 0.01, "N45": -1.12, "C46": 0.34, "C48": 0.02, "C52": 0.01}, "work_function_eV": {"the_layer_alone": 4.18, "with_it": 3.07}, "moment_of_the_cell_μB": 1.26, "wavenumbers_cm-1": "420i 56 69 73 85 92 97 106 110 119 125 128 143 146 158 160 169 173 177 182 201 202 217 222 231 235 241 247 251 258 270 279 289 299 313 322 332 355 362 367 395 405 418 421 457 461 473 496 516 550 556 577 591 608 651 700 770 786 816 819 831 850 864 877 897 906 910 913 917 922 930 933 939 954 958 965 997 1013 1032 1090 1097 1099 1116 1120 1122 1127 1132 1148 1151 1158 1162 1187 1205 1278 1283 1287 1305 1320 1324 1327 1329 1338 1341 1342 1345 1347 1349 1362 1363 1364 1367 1404 1412 1414 1418 1421 1422 1425 1426 1429 1432 1434 1436 1439 1446 1448 1451 1455 1457 1458 1563 1576 2862 2875 2916 2929 2931 2934 2937 2938 2941 2945 2946 2955 2991 2994 2997 2998 2998 3000 3002 3006 3009 3013 3015 3017 3023 3027 3029 3029 3040 3043 3058 3073 3165", "to_the_nearest_spectators_Å": ["H22–H(l) 2.07"], "structure_Å": "Ni1 0.00 0.00 2.21; C2 1.01 -3.69 2.94; H3 0.29 -4.50 2.82; H4 1.74 -3.91 1.47; H5 1.91 -3.92 3.50; C6 0.61 -2.38 2.71; N7 -0.73 -2.07 2.24; C8 -1.73 -2.68 3.18; H9 -1.61 -3.78 3.12; C10 -3.16 -2.36 2.80; H11 -3.80 -2.46 3.68; H12 -3.54 -3.05 2.02; H13 -3.28 -1.34 2.40; C14 -1.44 -2.27 4.63; H15 -1.52 -1.18 4.76; H16 -2.17 -2.75 5.29; H17 -0.44 -2.57 4.95; N18 1.34 -1.26 2.79; C19 2.73 -1.39 3.24; H20 3.17 -2.26 2.71; C21 3.57 -0.17 2.87; H22 4.64 -0.43 2.81; H23 3.28 0.23 1.89; H24 3.47 0.63 3.62; C25 2.79 -1.62 4.75; H26 2.23 -2.51 5.07; H27 2.36 -0.75 5.28; H28 3.84 -1.73 5.09; C29 -1.16 3.85 2.92; H30 -0.82 4.10 3.94; H31 -2.25 3.93 2.90; H32 -0.75 4.60 2.22; C33 -0.69 2.48 2.52; N34 0.58 2.31 1.90; C35 1.73 2.72 2.75; H36 2.60 2.25 2.25; C37 1.98 4.22 2.81; H38 1.85 4.70 1.83; H39 3.01 4.41 3.14; H40 1.31 4.70 3.53; C41 1.60 2.17 4.17; H42 0.81 2.71 4.73; H43 1.36 1.10 4.18; H44 2.54 2.34 4.72; N45 -1.27 1.34 2.76; C46 -2.51 1.16 3.54; H47 -2.57 0.07 3.66; C48 -2.41 1.75 4.95; H49 -1.46 1.47 5.42; H50 -3.24 1.35 5.56; H51 -2.49 2.85 4.96; C52 -3.79 1.56 2.80; H53 -3.91 0.98 1.88; H54 -4.65 1.35 3.45; H55 -3.80 2.63 2.53; Ni(s) -0.49 0.12 -0.27; Si(s) 2.07 -3.95 -0.08; Si(s) -1.05 -2.12 0.35; Si(s) 0.77 2.11 0.08; H(l) 5.53 -2.19 3.42"}}, "notes": ["Ni(iPr-amd)2* is bound differently on the clean face (Ni to 2 Ni and 3 Si; N to 1 Si (×2)), so the two faces' values are of unlike states.", "The two faces' tops are bound in unlike ways, so their difference includes a change of path.", "In RPBE the reactant lies above the free molecule at this structure, so barriers and rates from that state mean little there."], "doubts": ["Some of these results are doubtful; see the notes after them."], "notes_on_the_results": {"doubts": ["Ni(iPr-amd)2*, with the layer, moves an atom of the slab by about 1.32 Å, so it doesn't simply lie on the face as that was cut."]}, "run_times": ["a search for a fragment's layers with the learned potential PET-MAD (228 atoms): 4,192 s on 16 vCPUs (AMD EPYC).", "anneals by molecular dynamics, and relaxations with a learned potential, and not DFT (147 atoms): 59 s on one shared H100.", "relaxations with a learned potential, and not DFT (147 atoms): 2 s on one shared H100.", "rev-vdW-DF2 relaxation of a slab in our DFT code, 6 runs (147 atoms): 259 to 757 s each on 16 vCPUs (AMD EPYC, Intel Xeon).", "rev-vdW-DF2 single point on a slab in our DFT code, with a search for lower electronic states, 2 runs (147 atoms): 69 to 835 s each on 16 vCPUs (AMD EPYC).", "a search for a fragment's poses with the learned potential PET-MAD (175 atoms): 8,866 s on 16 vCPUs (Intel Xeon).", "a search for a step's saddles with the learned potential PET-MAD, 3 runs (175 to 202 atoms): 1,618 to 6,771 s each on 16 vCPUs (AMD EPYC).", "a search for a fragment's poses among spectators with the learned potential PET-MAD (202 atoms): 4,486 s on 16 vCPUs (Intel Xeon).", "rev-vdW-DF2 search for a saddle and its ends in our DFT code, with the learned potential PET-MAD choosing the steps (202 atoms): 23,209 s on 16 vCPUs (Intel Xeon).", "r²SCAN+rVV10 single point on a slab in our DFT code, with a search for lower electronic states (147 atoms): 529 s on 16 vCPUs (AMD EPYC).", "optB88-vdW single point on a slab in our DFT code, with a search for lower electronic states (147 atoms): 155 s on 16 vCPUs (AMD EPYC).", "RPBE single point on a slab in our DFT code, with a search for lower electronic states (147 atoms): 88 s on 16 vCPUs (AMD EPYC).", "rev-vdW-DF2 single point on a slab in our DFT code, with a search for lower electronic states (202 atoms): 485 s on 32 vCPUs (Intel Xeon).", "r²SCAN+rVV10 single point on a slab in our DFT code, with a search for lower electronic states (202 atoms): 566 s on 32 vCPUs (Intel Xeon).", "optB88-vdW single point on a slab in our DFT code, with a search for lower electronic states (202 atoms): 348 s on 32 vCPUs (Intel Xeon).", "RPBE single point on a slab in our DFT code, with a search for lower electronic states (202 atoms): 455 s on 32 vCPUs (Intel Xeon).", "rev-vdW-DF2 force constants of an adsorbate by finite differences in our DFT code, 10 runs (202 atoms): 1,606 to 6,890 s each on 16 vCPUs (AMD EPYC, Intel Xeon)."]}